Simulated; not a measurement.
{"formula": "ReTc", "space_group": "P-6m2", "property": "relaxed structure and formation energy", "method": {"name": "r²SCAN", "program": "dft", "known_error": "On alloys and other crystals with few anions or none in our tests, it missed measured formation enthalpies by 0.05 eV per atom and volumes by 1.5% on average. Its competing phases and elements may have used any of our builds. Put on one zero, their energies agreed within 0.13 meV per atom in nine of ten, but about one magnetic run in fifty ended in another state."}, "notes": ["A learned potential took the relaxation's first steps, and DFT finished it. No distortion of lower symmetry was looked for, except any that an order of spins or orbitals brings, so the crystal may be unstable against one.", "The values with spin–orbit coupling rest on a further run, with no atom moved. All the others leave it out.", "The hull is built from a list of measured and predicted phases of these elements, in the same method. Most of those were relaxed by a learned potential and then loosely by DFT, which in a few left the potential's cell as it was.", "In our tests the cohesive energies of 22 transition metals missed by 0.4 eV per atom on average, and a compound carries its elements' errors in proportion.", "The density takes Tc's mass number as 98.", "The states at the Fermi level are averaged over about 0.1 eV.", "The formation energy is relative to hcp Re and hcp Tc.", "Our list of phases has no other structure of this formula, so none was compared.", "The relaxed crystal is itself among the listed phases, one from the Materials Project.", "Technetium has no stable isotope, so this crystal is radioactive."], "values": {"formation_energy_eV_per_atom": -0.004, "energy_above_hull_meV_per_atom": 2, "cohesive_energy_eV_per_atom": 6.9, "band_gap_eV": 0.0, "states_at_fermi_level_per_eV_per_atom": 0.81, "unenhanced_sommerfeld_coefficient_mJ_per_K2_per_mol_of_atoms": 1.9, "density_g_per_cm3": 16.32, "volume_Å3_per_atom": 14.46, "magnetic_order": "none", "formation_energy_with_spin_orbit_eV_per_atom": 0.003, "band_gap_with_spin_orbit_eV": 0.0, "states_at_fermi_level_with_spin_orbit_per_eV_per_atom": 0.78, "dimensions_of_bonding": 3, "is_polar": false, "nearest_neighbours_Å": {"Re–Tc": 2.72}, "neighbours": {"Re": "6 Tc at 2.72 Å and 6 Re at 2.75 Å [anticuboctahedron]", "Tc": "6 Re at 2.72 Å and 6 Tc at 2.75 Å [anticuboctahedron]"}, "lowest_mixture_of_other_formulas": [{"formula": "ReTc3", "space_group": "P-6m2", "share_of_atoms": 0.667, "formation_energy_eV_per_atom": -0.008, "structure_is_from": "our own calculations"}, {"formula": "Re", "share_of_atoms": 0.333}], "energy_above_that_mixture_meV_per_atom": 2}, "structure": {"cell": {"a": 2.746, "c": 4.429}, "sites": [["Re", "1a", 0, 0, 0], ["Tc", "1d", "1/3", "2/3", 0.5]], "relaxed_in": "r²SCAN", "before_relaxation": {"source": "a calculated one from the Materials Project", "space_group": "P-6m2", "cell": {"a": 2.749, "c": 4.44}, "sites": [["Re", "1a", 0, 0, 0], ["Tc", "1d", "1/3", "2/3", 0.5]]}}, "notes_on_the_results": {"notes": ["No lower state came from starting with parallel or opposed spins."]}, "run_times": {"relaxation_and_ground_state": ["r²SCAN single point, 14 runs: from 3 s (2 atoms, 2,250 k-points, light settings) to 19 s (4 atoms, 1,280 k-points, spin-polarised, light settings) on 4 vCPUs, summing to 1.8 min.", "r²SCAN single point (4 atoms, 1,500 k-points, spin-polarised, light settings): 5 s on 16 vCPUs (AMD EPYC).", "r²SCAN relaxation, 2 runs (2 atoms): 8 s (3,564 k-points, 7 steps) and 12 s (8,640 k-points, 4 steps) on 4 vCPUs (AMD EPYC).", "r²SCAN single point with band energies (2 atoms, 1,764 k-points, bands at 502 k-points): 5 s on 4 vCPUs (AMD EPYC).", "r²SCAN single point with density of states (2 atoms, 5,733 k-points): 14 s on 4 vCPUs (Intel Xeon).", "r²SCAN+SOC single point with density of states (2 atoms, 5,733 k-points): 36 s on 16 vCPUs (Intel Xeon).", "Together these used 21 vCPU-minutes."]}}